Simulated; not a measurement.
{"formula": "MgGa2S4", "space_group": "I-4", "property": "effective masses", "method": {"name": "r²SCAN without spin–orbit coupling or phonons, as the bare bands' conductivity masses, averaged over each edge's carriers at 300 K", "program": "The DFT code and BoltzTraP2 26.3.1", "known_error": "In our tests against HSE06 with spin–orbit coupling, r²SCAN's mean masses were 8% off for the electrons of 12 semiconductors and 13% off for the holes of nine, which were mostly too light."}, "notes": ["A carrier's mass is the harmonic mean over directions.", "The distance to the next band is the least at one k-point, among the states within 0.1 eV of the edge.", "The remaining notes are on the crystal's structure and ground state.", "The gap in r²SCAN is typically 20 to 30% too narrow, by our tests."], "structure": {"cell": {"a": 5.519, "c": 10.216}, "sites": [["Mg", "2a", 0, 0, 0], ["Ga", "2b", 0, 0, 0.5], ["Ga", "2c", 0, 0.5, 0.25], ["S", "8g", 0.2345, 0.239, 0.3682]], "relaxed_in": "r²SCAN", "starting_structure": "a calculated one from the Alexandria database"}, "values": {"electron_mass_mₑ": 0.31, "electron_masses_by_direction_mₑ": {"in the ab plane": 0.3, "along c": 0.34}, "electron_density_of_states_mass_mₑ": 0.3, "effective_density_of_conduction_states_at_300_K_per_cm3": 4.1e+18, "conduction_bottom_at": "Γ", "distance_to_the_next_conduction_band_eV": 0.43, "hole_mass_mₑ": 1.6, "hole_masses_by_direction_mₑ": {"in the ab plane": 1.7, "along c": 1.5}, "hole_density_of_states_mass_mₑ": 3.0, "effective_density_of_valence_states_at_300_K_per_cm3": 1.3e+20, "valence_top_at": "Γ", "distance_to_the_next_valence_band_eV": 0.02}, "ground_state": {"method": "r²SCAN", "program": "dft", "energy_above_hull_meV_per_atom": 6, "magnetic_order": "none"}, "notes_on_the_results": {"notes": ["The remaining notes are on the crystal's structure and ground state.", "The crystal lies 6 meV per atom above another structure of this formula, one from the Materials Project in space group C2/c."]}, "run_times": {"this_property": ["r²SCAN single point with band energies, 2 runs (7 atoms, 4×4×4 k-mesh): 9 s (bands at 52 k-points) and 15 s (bands at 67 k-points) on 4 vCPUs (AMD EPYC).", "r²SCAN single point with band energies, 4 runs (7 atoms, 4×4×4 k-mesh): from 8 s (bands at 284 k-points) to 11 s (bands at 320 k-points) on 16 vCPUs (AMD EPYC), summing to 37 s.", "BoltzTraP2, band interpolation and Boltzmann transport (7 atoms, 5 bands, 638 irreducible k-points): 37 s on 4 vCPUs (AMD EPYC).", "Together these used 14 vCPU-minutes."]}}